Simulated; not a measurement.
{"formula": "YAuO3", "space_group": "Pbcm", "property": "relaxed structure and formation energy", "method": {"name": "r²SCAN", "program": "our DFT code", "known_error": "On oxides and halides in our tests, it missed measured formation enthalpies by 0.07 eV per atom and volumes by 1% on average. Its competing phases and elements may have used any of our builds. Put on one zero, their energies agreed within 0.13 meV per atom in nine of ten, but about one magnetic run in fifty ended in another state."}, "notes": ["A learned potential took the relaxation's first steps, and DFT finished it. No distortion of lower symmetry was looked for, except any that an order of spins or orbitals brings, so the crystal may be unstable against one.", "The values with spin–orbit coupling rest on a further run, with no atom moved. All the others leave it out. In our tests on six compounds, our DFT code and VASP differed by 0.01 eV per atom on average in the coupling's effect on the formation energy.", "The hull is built from a list of measured and predicted phases of these elements, in the same method. Most of those were relaxed by a learned potential and then loosely by DFT, which in a few left the potential's cell as it was.", "In our tests the cohesive energies of 22 transition metals missed by 0.4 eV per atom on average, and a compound carries its elements' errors in proportion.", "A label such as O1 counts that element's sites, in the structure's order.", "The formation energy is relative to hcp Y (ferromagnetic in r²SCAN, unlike the real metal; the moments lower that metal by about 40 meV per Y atom), fcc Au and O₂ molecules.", "In our tests on compounds of Rh, Ir, Pd, Pt or Au with oxygen or a halogen, the gap in r²SCAN was typically 30 to 50% narrower than HSE06's, which may itself be too wide."], "values": {"formation_energy_eV_per_atom": -2.08, "energy_above_hull_meV_per_atom": 0, "cohesive_energy_eV_per_atom": 5.29, "band_gap_eV": 2.5, "gap_is_direct": true, "least_direct_gap_eV": 2.5, "density_g_per_cm3": 8.29, "volume_Å3_per_atom": 13.37, "magnetic_order": "none", "formation_energy_with_spin_orbit_eV_per_atom": -2.099, "band_gap_with_spin_orbit_eV": 2.47, "least_direct_gap_with_spin_orbit_eV": 2.47, "dimensions_of_bonding": 3, "is_polar": false, "nearest_neighbours_Å": {"Au–O": 1.98, "Y–O": 2.29}, "neighbours": {"Y": "8 O at 2.29 to 2.62 Å [YO₈ cube]", "Au": "4 O (2 at 1.98 and 2 at 1.99 Å) [AuO₄ square]", "O1": "2 Au at 1.99 Å (120° apart) and 2 Y at 2.62 Å", "O2": "1 Au at 1.98 Å and 3 Y (1 at 2.29, 1 at 2.39 and 1 at 2.40 Å)"}, "shortest_distances_of_other_pairs_Å": {"Y–Au": 3.23, "Au–Au": 3.45, "Y–Y": 3.79}, "lowest_mixture_of_other_formulas": [{"formula": "Y6Au11O24", "space_group": "P-1", "share_of_atoms": 0.607, "formation_energy_eV_per_atom": -1.546, "structure_is_by_analogy": true}, {"formula": "Y3AuO6", "space_group": "P-1", "share_of_atoms": 0.37, "formation_energy_eV_per_atom": -3.003, "structure_is_by_analogy": true}, {"formula": "O2", "space_group": "C2/m", "share_of_atoms": 0.022, "formation_energy_eV_per_atom": -0.028, "structure_is_from": "the Materials Project"}], "energy_above_that_mixture_meV_per_atom": -28}, "structure": {"cell": {"a": 3.788, "b": 12.748, "c": 5.537}, "sites": [["Y", "4d", 0.2372, 0.0765, 0.25], ["Au", "4d", 0.4426, 0.8305, 0.25], ["O", "4c", 0.2939, 0.25, 0], ["O", "8e", 0.2443, 0.5758, 0.0003]], "relaxed_in": "r²SCAN", "before_relaxation": {"source": "a calculated one from the Alexandria database", "space_group": "Pbcm", "cell": {"a": 3.834, "b": 12.999, "c": 5.598}, "sites": [["Y", "4d", 0.2398, 0.0748, 0.25], ["Au", "4d", 0.4369, 0.8304, 0.25], ["O", "4c", 0.2982, 0.25, 0], ["O", "8e", 0.2433, 0.5746, 0.0012]]}}, "notes_on_the_results": {"notes": ["Through its 8 O, Y shares edges with 6 Y and 4 Au, and corners with 2 Y and 2 Au. Through its 4 O, Au shares edges with 4 Y, and corners with 2 Y and 2 Au (Au–O–Au 120°).", "Learned potentials relaxed some other structures of this formula and put them higher, and DFT didn't calculate them. The nearest is in space group Pnma, and is estimated to lie about 95 meV per atom higher.", "The relaxed crystal is itself among the listed phases, one built by analogy with a form of LaAuO₃.", "No moments survive from a start with parallel spins.", "The band gap is direct, at a point near k = (0, 0, 0.37). The conduction bands are as low at a point near k = (0.08, 0, 0.37), to within 0.01 eV. Here k is in the reciprocal axes of the conventional cell."]}, "run_times": {"relaxation_and_ground_state": ["The learned potential PET-MAD, first guess at the structure, which DFT may not use (20 atoms): 10 s on 4 vCPUs (Intel Xeon).", "Our DFT code, r²SCAN single point, 3 runs (20 atoms): from 10 s (24 k-points) to 23 s (140 k-points) on 4 vCPUs (AMD EPYC), summing to 56 s.", "Our DFT code, r²SCAN relaxation (20 atoms, 32 k-points, 6 steps): 22 s on 4 vCPUs (AMD EPYC).", "Our DFT code, r²SCAN single point with band energies, 2 runs (20 atoms, 32 k-points): 13 s (bands at 82 k-points) and 14 s (bands at 44 k-points) on 16 vCPUs (AMD EPYC).", "Our DFT code, r²SCAN single point with band energies (20 atoms, 32 k-points, bands at 24 k-points): 18 s on 4 vCPUs (AMD EPYC).", "Our DFT code, r²SCAN+SOC single point with band energies (20 atoms, 24 k-points, bands at 17 k-points): 16 s on 16 vCPUs (AMD EPYC).", "Together these used 19 vCPU-minutes."]}}